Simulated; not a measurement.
{"formula": "MnH2Se2", "space_group": "C2/m", "property": "Bader charges", "method": {"name": "r²SCAN+rVV10, with Bader's analysis of the density", "program": "our DFT code", "known_error": "In our tests on over 100 crystals, our DFT code's and VASP's mean charges of an element differed by 0.01 e in the median, and by about 0.3 e at most, in perchlorates, where our DFT code's match a calculation with all the electrons."}, "notes": ["A Bader charge is not an oxidation state: in a salt it's usually smaller, and in an alloy it also counts how the atoms share the space.", "Our own script averages the atoms' charges, and gives any maximum of the density on a bond between two like atoms of a non-metal or metalloid to those atoms.", "Electrons between the atoms, as in an electride, count as an atom's unless the density has a maximum there.", "The remaining notes are on the crystal's structure and ground state.", "r²SCAN+rVV10 can give a metal moments that are too large, or that the real one lacks, and can choose the wrong order."], "caution": "The crystal's structure or ground state is in some doubt; see the notes after the results.", "values": {"mean_charges_e": {"Mn": 1.16, "H": -0.01, "Se": -0.58}, "mean_basin_volumes_Å3": {"Mn": 10.0, "H": 10.3, "Se": 29.9}}, "structure": {"cell": {"a": 6.112, "b": 3.532, "c": 8.641, "beta": 90.95}, "sites": [["Mn", "2a", 0, 0, 0], ["H", "4i", 0.0453, 0, 0.5294], ["Se", "4i", 0.3297, 0, 0.8378]], "relaxed_in": "r²SCAN+rVV10", "starting_structure": "a calculated one from the Alexandria database"}, "ground_state": {"method": "r²SCAN+rVV10", "program": "our DFT code", "energy_above_hull_meV_per_atom": 23, "magnetic_order": "ferromagnetic", "kind_of_order_is_decided_in_this_method": false}, "notes_on_the_results": {"notes": ["The basins leave out 3% of the cell, where the density is under 0.001 electrons per bohr³.", "The remaining notes are on the crystal's structure and ground state.", "The magnetic order is undecided, since the lowest states are too close to rank with confidence.", "The ground state's bands, in r²SCAN+rVV10, touch or overlap only slightly, and that functional can close a real gap."]}, "run_times": {"this_property": ["Our DFT code, r²SCAN+rVV10 single point with Bader charges (5 atoms, 960 k-points, spin-polarised): 30 s on 16 vCPUs (Intel Xeon)."]}}